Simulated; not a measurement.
{"formula": "MgZnSn2As4", "space_group": "I-4", "property": "point defect", "of": {"defect": "Al on Sn's site", "site": ["Sn", "2d", 0, 0.5, 0.75]}, "method": {"name": "r²SCAN+rVV10 supercell at one k-point, searched from several starting structures in PBEsol, corrected for its size, and set against HSE06's band edges", "program": "VASP 6.6.1, with our DFT code for the band edges and the permittivity, and pydefect 0.10.1 for the correction", "known_error": "Twenty-four acceptors' levels were 0.26 eV from measured ones on average, and mostly too deep; formation energies were 0.5 eV off for Schottky and Frenkel pairs, nearly all in halides, and a like calculation of neutral oxygen vacancies was 0.8 eV off."}, "notes": ["Only the nearest neighbours are listed, so longer bonds may be left out."], "caution": "Some of these results are doubtful; see the notes after them.", "structure": {"cell": {"a": 5.942, "c": 11.848}, "sites": [["Mg", "2a", 0, 0, 0], ["Zn", "2c", 0, 0.5, 0.25], ["Sn", "2b", 0, 0, 0.5], ["Sn", "2d", 0, 0.5, 0.75], ["As", "8g", 0.2376, 0.2593, 0.1288]], "relaxed_in": "r²SCAN+rVV10", "starting_structure": "a calculated one from the Open Quantum Materials Database"}, "values": {"host_band_gap_eV": 0.97, "stable_charges": [0, -1], "transition_levels": [{"charges": "0/-1", "above_valence_band_eV": 0.02, "below_conduction_band_eV": 0.95, "kind": "shallow acceptor"}], "formation_energy_with_fermi_level_at_valence_band_top_eV": {"+1": 1.46, "0": 0.92, "-1": 0.94}, "formation_energy_with_fermi_level_in_mid_gap_eV": 0.46, "growth_for_these_energies": {"favours_the_defect": "most", "chemical_potentials_from_elements_at_0_K_eV": {"Al": -1.15, "Sn": -0.22}, "in_equilibrium_with": ["the phases into which the crystal would decompose, in its place", "solid ZnSnAs₂ from the Materials Project", "solid AlAs from the Materials Project", "solid Mg₃As₂ from the Materials Project", "solid MgAs₄ from the Materials Project"]}}, "ground_state": {"method": "r²SCAN+rVV10", "program": "our DFT code", "energy_above_hull_meV_per_atom": 8, "magnetic_order": "none"}, "notes_on_the_results": {"notes": ["Charges from +1 to −1 were calculated, in a supercell of 48 atoms whose images lie 11.1 Å apart. There, at one mean-value k-point, away from Γ, VASP relaxed nine defect structures with PBEsol, and then, with r²SCAN+rVV10, the best at each charge that the defect held. A relaxation stops, often at its first step in the second functional, once it is predicted to gain under 4 meV more in the first or 8 meV in the second, and that gain is counted. One that runs out of steps may have up to 50 meV left. The size correction (after Kumagai and Oba) uses a static permittivity of 13.6 to 14.1 by axis. Of two sites it is on the one that is lowest at a charge of −1, by 0.01 eV in PBEsol. Its other charges were started only there, and on another site its levels may differ.", "Aligned by the mean electrostatic potential, HSE06's valence-band top lies 0.18 eV below r²SCAN+rVV10's, and its conduction-band bottom 0.17 eV above r²SCAN+rVV10's, whose gap is 0.62 eV with the supercell's settings. These values leave out spin–orbit coupling, which narrows the ground state's gap by 0.08 eV. Unless it is said below, a deep level stays put while those edges move, so its depth changes by that edge's shift.", "The level (0/−1) is shallow: no deeper state of its hole was found by a search that began in PBEsol, and a hydrogen-like model with a calculated band mass of 0.33 free-electron masses binds it by roughly 0.023 eV. No positive state was found to be stable in the gap (though the crossing (+1/−1) lies only 0.26 eV inside the valence band).", "At a charge of −1, it has 4 As at 2.47 Å, where Sn had 4 As at 2.62 Å.", "At a charge of +1 it or the atoms near it can rearrange, but the best such structure that was found misses being stable by 0.54 eV where it comes nearest: it has 4 As at 2.40 to 2.47 Å, where Sn had 4 As at 2.62 Å, and lies 0.5 Å off the site, and 2 As atoms have moved 0.9 Å off their sites.", "These energies put the crystal 8 meV per atom above its competing phases of other formulas, which is within the functional's error, so it is taken as level with them, which narrows the chemical potentials' range or fixes them.", "With the Fermi level less than 0.03 eV below the conduction-band bottom its energy is below zero, so it would form until it had pushed the Fermi level back.", "The remaining notes are on the crystal's structure and ground state.", "At its size, the gap in r²SCAN+rVV10 is typically 20 to 40% too narrow, by our tests, and can be under half the real one."]}, "run_times": {"this_property": ["Our DFT code, r²SCAN single point, 2 runs (8 atoms): 8 s (4×4×4 k-mesh) and 13 s (200 k-points) on 4 vCPUs.", "Our DFT code, r²SCAN single point with band energies, 3 runs (8 atoms): from 9 s (5×5×5 k-mesh, bands at 4 k-points) to 29 s (128 k-points, bands at 97 k-points) on 4 vCPUs (AMD EPYC), summing to 49 s.", "Our DFT code, HSE06 single point with band energies (8 atoms, 75 k-points, bands at 1 k-point): 51 s on 16 vCPUs (AMD EPYC).", "Our DFT code, r²SCAN DFPT Γ-point phonons, permittivity and Born charges with their ground state (8 atoms, 200 k-points, further k-points of its own for the field's response): 2.3 min on 16 vCPUs (AMD EPYC).", "pydefect, finite-size charge corrections, 8 runs: 2 to 4 s each on 4 vCPUs (AMD EPYC), summing to 18 s.", "Its runs, timed or not, include those on the perfect crystal, and any on an element, but not those behind its hull of competing phases."]}}